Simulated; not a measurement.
{"material": "amorphous SiO₂/largely crystalline HfO₂ with an oxide layer of 50% Bi and 50% Rb", "family": "dipole layers between amorphous silica and largely crystalline hafnia", "design": {"dopant": "Rb", "codopant": "Bi", "share": 50}, "added_cations_1e14_per_cm2": {"Bi": 3.63, "Rb": 3.63}, "method": "Learned potentials made this structure. NEP89 quenched the two films, and PET-MAD relaxed them, and then, with every mass set to 25 u, melted the middle of the stack at 5000 K, held it at 3200 K for 4.5 ps, cooled it to 1400 K in 9 ps and then to 100 K, and relaxed it. r²SCAN at 500 eV (PAW, Γ point, dipole correction) then relaxed it for up to 12 steps, towards 0.12 eV/Å. Atoms tagged 0 stayed where the potentials put them, and those tagged 2 moved as one body. The undoped stacks' and crystalline oxides' values were calculated beforehand in the DFT code, with the same PAW files. A threshold shift is the vacuum step of a blank, which is the same stack with a layer of HfO₂, less this stack's.", "check_against_measurements": "This method missed its check: for six elements, differences between mean shifts were 0.32 V off, where 0.25 was allowed and predicting no change gives 0.44. That supports a large change's direction, and not its size. The other quantities are unchecked. No measured shift was compared for Bi. No measured shift was compared for Rb.", "limits": "There is no silicon channel, gate metal or fixed charge, and the layer was put at the interface by hand. The potentials have no explicit long-range electrostatics. PET-MAD's energies favour large dipoles more than r²SCAN's do, so it probably exaggerates differences between layers. The slab's free faces can set its gap. The melt's height is fixed by an assumed volume for each oxide, which the added thickness mostly repeats.", "note": "This is one small glass. Its step scatters from glass to glass by 0.6 to 1.2 V, depending on the layer, so only the mean of many is a prediction. A state's shares are as the DFT code divides it among the atoms, and another division would give other shares.", "zero_of_the_shifts": "The blank only adds HfO₂ to HfO₂, which should shift nothing, yet its vacuum step lies 0.26 ± 0.05 V from that of the stack with no layer, for an unknown cause. So the zero of these shifts is unsure by about that much, and those from the blank were mostly more negative than the measured ones.", "threshold_shift_of_all_cells_V": {"mean": -1.422, "standard_error": 0.084, "cells": 125, "mean_from_the_stack_with_no_layer": -1.171}, "r2SCAN": {"vacuum_step_hafnia_less_silica_eV": 0.524, "slab_gap_eV": 3.154, "highest_filled_state_shares": {"Si": 0.0, "O": 0.75, "Hf": 0.02, "Bi": 0.22, "Rb": 0.0}, "lowest_empty_state_shares": {"Si": 0.07, "O": 0.51, "Hf": 0.03, "Bi": 0.31, "Rb": 0.08}, "threshold_shift_V": -2.319, "largest_force_left_eV_per_angstrom": 0.04, "dopants": {"Bi": {"effective_coordination_number": 3.34, "oxygen_bond_angstrom": 2.112, "share_of_its_oxygens_on_Si": 0.08, "share_of_its_oxygens_on_Hf": 0.83}, "Rb": {"effective_coordination_number": 4.68, "oxygen_bond_angstrom": 2.894, "share_of_its_oxygens_on_Si": 0.27, "share_of_its_oxygens_on_Hf": 0.67}}, "Si_O_Si_bridges": 47, "oxygens_on_one_Si": 2, "O_O_bonds": 0}, "structure_from_the_learned_potentials": {"cell_angstrom": [10.5, 10.5, 30.0], "elements": "Si O O Si O O Si O O O O O O O O O O O Si Si O Si O O O O Si Si O O Si O O Si Si O Si O Si Si O O O O Si Si O O O O O O O Si Si O O O Si Si Si O O Si O O O Si O O O Si O O O O Hf O O O O Hf O O O O Hf O O O O O O Hf O Hf O O Hf O O O O Hf Hf Hf Hf Hf O Hf Hf Hf Hf O Hf Hf Hf O Hf O O O O Hf O Hf O O O O O O O O O O Hf O O Hf O Hf O O Bi Bi O O O Bi O O O Rb Bi O Rb Rb O Rb", "tags": "0010011010001101100100001001101110110010011110000110110111001001011101011112112111121122221212222122122211212111212211221112211122121222112221121111111111111111", "positions_angstrom": [[9.808, 4.388, 6.288], [6.827, 3.411, 8.082], [9.957, 5.237, 10.282], [0.954, 9.727, 6.735], [6.502, 7.398, 5.739], [4.957, 6.811, 10.177], [3.024, 4.518, 9.461], [2.878, 5.903, 8.644], [8.542, 7.586, 10.088], [0.759, 0.532, 5.75], [5.803, 4.938, 6.291], [9.678, 7.114, 7.743], [5.586, 5.475, 12.646], [4.376, 1.06, 11.875], [9.866, 4.404, 7.903], [3.023, 8.326, 9.524], [9.711, 1.263, 12.236], [4.779, 7.23, 7.576], [6.358, 0.833, 6.723], [8.694, 0.215, 11.458], [8.28, 4.0, 5.894], [10.03, 7.358, 6.18], [0.396, 3.266, 5.795], [7.738, 0.859, 7.622], [6.143, 4.571, 10.361], [0.888, 8.255, 6.054], [6.811, 3.658, 6.485], [9.66, 7.892, 11.245], [2.357, 9.942, 11.488], [4.859, 0.7, 7.439], [10.478, 4.037, 9.321], [2.762, 7.428, 12.122], [6.129, 2.84, 12.683], [3.263, 0.778, 7.874], [5.818, 3.4, 9.312], [3.539, 4.784, 11.014], [3.914, 7.117, 8.92], [10.159, 9.804, 7.757], [5.918, 1.606, 11.648], [6.037, 6.415, 6.934], [4.265, 3.652, 8.901], [8.077, 4.566, 12.166], [6.023, 2.002, 10.09], [1.588, 3.846, 9.34], [5.033, 5.497, 11.107], [0.844, 1.93, 6.6], [7.196, 6.24, 8.093], [6.655, 10.052, 5.742], [10.175, 5.834, 5.613], [1.777, 1.964, 11.606], [10.038, 2.724, 10.182], [2.39, 1.992, 7.163], [0.621, 8.167, 10.646], [2.924, 0.88, 11.079], [7.415, 8.677, 6.136], [9.725, 6.632, 12.341], [8.947, 0.307, 9.86], [3.168, 0.997, 9.487], [9.21, 0.554, 8.269], [8.287, 7.394, 8.511], [0.2, 2.411, 11.632], [6.299, 2.237, 5.879], [8.869, 8.301, 5.492], [2.226, 8.369, 10.988], [10.222, 1.77, 7.8], [7.097, 4.422, 14.608], [7.13, 0.523, 11.887], [6.75, 4.32, 13.072], [7.6, 8.695, 7.779], [9.074, 9.225, 11.995], [2.43, 9.941, 7.403], [9.551, 5.077, 11.845], [6.259, 2.627, 20.685], [2.9, 6.91, 15.892], [6.148, 5.393, 20.828], [6.21, 8.916, 24.497], [6.243, 4.047, 19.217], [6.256, 7.903, 20.506], [2.712, 8.919, 24.498], [0.978, 2.858, 18.745], [9.732, 5.383, 20.821], [9.712, 9.439, 19.1], [4.496, 5.518, 18.759], [4.457, 6.513, 22.494], [6.354, 9.492, 16.928], [9.475, 4.073, 16.928], [4.455, 2.515, 24.07], [9.708, 6.477, 24.455], [0.958, 9.238, 22.685], [2.708, 3.664, 24.508], [9.687, 2.659, 20.515], [6.206, 1.222, 24.441], [4.465, 0.22, 18.856], [2.709, 10.353, 22.965], [0.951, 1.268, 22.485], [6.21, 10.354, 22.968], [4.454, 1.263, 22.485], [2.99, 4.081, 16.957], [9.71, 10.357, 22.971], [9.71, 8.921, 24.503], [1.027, 8.07, 18.574], [4.46, 9.236, 22.679], [7.959, 1.266, 22.489], [4.46, 7.769, 24.075], [0.938, 1.538, 20.381], [7.966, 1.487, 20.38], [0.956, 2.515, 24.075], [2.645, 4.047, 19.061], [6.203, 3.664, 24.498], [0.967, 6.719, 20.331], [7.975, 6.728, 20.359], [9.719, 4.114, 19.009], [7.961, 7.77, 24.076], [9.728, 7.901, 20.445], [6.207, 5.104, 22.974], [2.707, 5.105, 22.981], [4.444, 6.831, 20.354], [0.906, 0.125, 18.928], [0.959, 7.772, 24.08], [9.707, 1.225, 24.446], [2.658, 2.644, 20.62], [2.728, 0.12, 20.795], [2.532, 9.665, 16.924], [9.709, 5.107, 22.982], [7.962, 6.516, 22.493], [2.76, 9.425, 19.058], [9.706, 0.131, 20.848], [7.945, 8.023, 18.606], [7.959, 3.99, 22.688], [7.963, 9.238, 22.683], [2.742, 5.375, 20.758], [2.709, 6.476, 24.451], [6.165, 0.109, 20.812], [2.704, 1.222, 24.436], [0.958, 3.991, 22.693], [6.212, 6.474, 24.446], [6.142, 9.405, 19.065], [2.654, 7.918, 20.531], [4.454, 3.987, 22.683], [7.957, 2.518, 24.075], [9.706, 3.666, 24.507], [4.448, 1.543, 20.415], [4.464, 2.964, 18.956], [0.955, 6.518, 22.497], [1.274, 8.113, 16.42], [7.946, 8.288, 16.507], [6.173, 4.001, 17.132], [0.933, 5.37, 18.848], [9.584, 9.49, 16.973], [7.811, 3.09, 16.275], [4.434, 8.204, 18.791], [7.902, 2.784, 18.722], [7.955, 5.326, 18.96], [4.528, 1.493, 16.529], [4.416, 5.521, 16.595], [7.966, 0.053, 18.972], [0.697, 1.478, 16.458], [2.187, 5.282, 13.626], [0.066, 3.875, 12.432], [4.316, 8.648, 13.971]]}, "structure_after_r2SCAN": {"cell_angstrom": [10.5, 10.5, 30.0], "elements": "Si O O Si O O Si O O O O O O O O O O O Si Si O Si O O O O Si Si O O Si O O Si Si O Si O Si Si O O O O Si Si O O O O O O O Si Si O O O Si Si Si O O Si O O O Si O O O Si O O O O Hf O O O O Hf O O O O Hf O O O O O O Hf O Hf O O Hf O O O O Hf Hf Hf Hf Hf O Hf Hf Hf Hf O Hf Hf Hf O Hf O O O O Hf O Hf O O O O O O O O O O Hf O O Hf O Hf O O Bi Bi O O O Bi O O O Rb Bi O Rb Rb O Rb", "tags": "0010011010001101100100001001101110110010011110000110110111001001011101011112112111121122221212222122122211212111212211221112211122121222112221121111111111111111", "positions_angstrom": [[9.808, 4.388, 6.288], [6.827, 3.411, 8.082], [10.025, 5.255, 10.278], [0.954, 9.727, 6.735], [6.502, 7.398, 5.739], [4.961, 6.83, 10.158], [3.025, 4.517, 9.457], [2.878, 5.903, 8.644], [8.556, 7.585, 10.078], [0.759, 0.532, 5.75], [5.803, 4.938, 6.291], [9.678, 7.114, 7.743], [5.591, 5.511, 12.613], [4.364, 1.115, 11.859], [9.866, 4.404, 7.903], [3.02, 8.332, 9.507], [9.705, 1.268, 12.214], [4.779, 7.23, 7.576], [6.358, 0.833, 6.723], [8.679, 0.224, 11.454], [8.28, 4.0, 5.894], [10.03, 7.358, 6.18], [0.396, 3.266, 5.795], [7.738, 0.859, 7.622], [6.125, 4.602, 10.335], [0.888, 8.255, 6.054], [6.811, 3.658, 6.485], [9.668, 7.906, 11.243], [2.365, 9.955, 11.475], [4.859, 0.7, 7.439], [10.498, 4.046, 9.317], [2.799, 7.434, 12.101], [6.131, 2.885, 12.644], [3.263, 0.778, 7.874], [5.817, 3.414, 9.315], [3.533, 4.796, 11.0], [3.914, 7.117, 8.92], [10.159, 9.804, 7.757], [5.916, 1.636, 11.642], [6.037, 6.415, 6.934], [4.265, 3.652, 8.901], [8.068, 4.594, 12.061], [6.027, 2.015, 10.078], [1.602, 3.826, 9.302], [5.02, 5.525, 11.1], [0.844, 1.93, 6.6], [7.196, 6.24, 8.093], [6.655, 10.052, 5.742], [10.175, 5.834, 5.613], [1.763, 1.969, 11.595], [10.038, 2.736, 10.165], [2.39, 1.992, 7.163], [0.628, 8.197, 10.652], [2.921, 0.893, 11.075], [7.415, 8.677, 6.136], [9.731, 6.645, 12.324], [8.939, 0.311, 9.852], [3.165, 1.001, 9.478], [9.21, 0.554, 8.269], [8.287, 7.394, 8.511], [0.187, 2.422, 11.622], [6.299, 2.237, 5.879], [8.869, 8.301, 5.492], [2.244, 8.379, 10.988], [10.222, 1.77, 7.8], [7.154, 4.505, 14.525], [7.123, 0.547, 11.874], [6.762, 4.372, 13.019], [7.6, 8.695, 7.779], [9.057, 9.233, 11.981], [2.43, 9.941, 7.403], [9.558, 5.092, 11.828], [6.006, 2.686, 20.46], [2.664, 6.958, 15.773], [5.898, 5.461, 20.591], [5.95, 8.98, 24.258], [5.987, 4.098, 19.007], [5.998, 7.972, 20.265], [2.452, 8.983, 24.26], [0.748, 2.905, 18.508], [9.479, 5.446, 20.579], [9.449, 9.491, 18.865], [4.272, 5.574, 18.548], [4.197, 6.577, 22.256], [6.067, 9.497, 16.65], [9.283, 4.038, 16.731], [4.195, 2.579, 23.832], [9.448, 6.541, 24.217], [0.698, 9.302, 22.447], [2.448, 3.728, 24.27], [9.433, 2.712, 20.274], [5.946, 1.286, 24.203], [4.2, 0.272, 18.604], [2.449, 10.417, 22.727], [0.691, 1.331, 22.247], [5.95, 10.418, 22.73], [4.194, 1.327, 22.247], [2.788, 4.172, 16.71], [9.45, 10.421, 22.733], [9.45, 8.985, 24.265], [0.757, 8.121, 18.338], [4.2, 9.3, 22.441], [7.699, 1.33, 22.251], [4.2, 7.833, 23.837], [0.688, 1.588, 20.146], [7.705, 1.526, 20.147], [0.696, 2.579, 23.837], [2.392, 4.104, 18.843], [5.943, 3.728, 24.26], [0.706, 6.777, 20.104], [7.713, 6.772, 20.126], [9.489, 4.167, 18.8], [7.701, 7.834, 23.838], [9.463, 7.958, 20.203], [5.947, 5.168, 22.736], [2.447, 5.169, 22.743], [4.188, 6.905, 20.135], [0.646, 0.174, 18.68], [0.699, 7.835, 23.842], [9.447, 1.289, 24.208], [2.4, 2.71, 20.394], [2.469, 0.184, 20.543], [2.26, 9.705, 16.652], [9.449, 5.171, 22.744], [7.702, 6.579, 22.255], [2.502, 9.481, 18.816], [9.443, 0.187, 20.597], [7.674, 8.066, 18.365], [7.699, 4.053, 22.45], [7.703, 9.302, 22.445], [2.491, 5.443, 20.51], [2.449, 6.54, 24.213], [5.903, 0.169, 20.558], [2.444, 1.286, 24.198], [0.698, 4.055, 22.455], [5.952, 6.538, 24.208], [5.876, 9.457, 18.823], [2.39, 7.99, 20.287], [4.194, 4.051, 22.445], [7.697, 2.582, 23.837], [9.446, 3.73, 24.269], [4.187, 1.594, 20.182], [4.204, 3.019, 18.734], [0.695, 6.582, 22.259], [0.993, 8.133, 16.211], [7.68, 8.297, 16.281], [5.9, 4.001, 16.902], [0.681, 5.429, 18.614], [9.325, 9.505, 16.716], [7.595, 3.058, 16.169], [4.173, 8.249, 18.543], [7.636, 2.824, 18.492], [7.704, 5.366, 18.719], [4.216, 1.623, 16.324], [4.231, 5.609, 16.425], [7.701, 0.102, 18.714], [0.447, 1.525, 16.225], [2.174, 5.284, 13.606], [0.047, 3.873, 12.427], [4.12, 8.842, 14.329]]}, "run_times": ["melt and quench of 2 cells with the learned potential PET-MAD, 64 runs (160 atoms): 1,852 to 6,949 s each on 4 vCPUs (AMD EPYC, Intel Xeon).", "r²SCAN relaxation, 125 runs (160 atoms): 99 to 931 s each on 16 vCPUs (AMD EPYC, Intel Xeon).", "HSE06 single point, 3 runs (160 atoms): 389 to 431 s each on 16 vCPUs (AMD EPYC)."]}